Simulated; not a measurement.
{"formula": "La3AlC", "space_group": "Pm-3m", "property": "orbital make-up of the electronic states", "method": {"name": "r²SCAN, with Löwdin's projections of the states", "program": "our DFT code", "known_error": "In our tests on 61 crystals, our DFT code and VASP agreed within 0.05 eV on a centre and 1 point on a share nine times in ten, but another choice of orbitals often changes a share by 10 to 60% of itself, and typically moves a centre by 0.1 eV, or by 0.3 for an early metal's d and 0.7 for a metal's p."}, "notes": ["Our DFT code projects the states on free atoms' orbitals, made orthogonal by Löwdin's method, and our own script averages over energy, so counts and shares are approximate.", "A shell's centre is the mean energy of the middle 80% of its filled states, over all its element's atoms, and its marks are the means around their 10% and 90% points. Its count includes its share of the bonds, so a formally empty shell has one too.", "Energies are from the Fermi level, and states are counted down to −12 eV, or −17 for La 5d, Al 3p and C 2p. A shell may have gaps between its marks, so its centre is a mean and needn't be a level. Weight in a distant band can pull a mark far out, and the centre too.", "Densities of states are of both spins, and are converged to about 5%, except beside narrow peaks and in dips. Those at the Fermi level are averaged over about 0.1 eV, so beside a steep edge they take in its tail.", "The rest of the states lies in shells that aren't named, such as most elements' outer s, or in no orbital, as between the atoms. Most metals' empty p shells aren't projected on, so their neighbours' counts and shares take in part of that weight.", "The d shell of La is wide enough to take in part of the neighbours' states, so its weight in the filled states and at the Fermi level can be too high.", "The f shell of La is empty in the free atom, so its count is mixed in from other states, and its weight in the filled states and at the Fermi level depends much on the projection."], "structure": {"cell": {"a": 5.219}, "sites": [["La", "3c", 0, 0.5, 0.5], ["Al", "1a", 0, 0, 0], ["C", "1b", 0.5, 0.5, 0.5]], "relaxed_in": "r²SCAN", "starting_structure": "a calculated one from the Materials Project"}, "values": {"filled_shells": {"La 5d": {"electrons_per_atom": 2.0, "centre_eV": null, "lower_mark_eV": null, "upper_mark_eV": -0.4}, "La 4f": {"electrons_per_atom": 0.2, "centre_eV": -1.13, "lower_mark_eV": -4.2, "upper_mark_eV": -0.3}, "Al 3p": {"electrons_per_atom": 2.4, "centre_eV": -0.78, "lower_mark_eV": -1.6, "upper_mark_eV": -0.2}, "C 2p": {"electrons_per_atom": 3.1, "centre_eV": -1.64, "lower_mark_eV": -2.8, "upper_mark_eV": -0.6}}, "states_at_the_fermi_level_per_eV_per_atom": 0.62, "mean_states_per_eV_per_atom_in_ranges_from_the_fermi_level": {"−1.5 to 0 eV": 1.09, "−0.3 to 0 eV": 0.63, "0 to 0.3 eV": 0.54, "0 to 1.5 eV": 0.73}, "shares_at_the_fermi_level_percent": {"La 5d": 45, "Al 3p": 23, "C 2p": 18, "La 4f": 9, "the rest": 6}, "states_at_the_fermi_level_per_eV_per_atom_of_its_element": {"La 5d": 0.46, "La 4f": 0.089, "Al 3p": 0.7, "C 2p": 0.57}}, "ground_state": {"method": "r²SCAN", "program": "our DFT code", "energy_above_hull_meV_per_atom": 37, "magnetic_order": "none"}, "notes_on_the_results": {"notes": ["Part of La 5d lies far down, among the s bands, which pull its lower mark down to −6.3 eV, and can pull its centre too, which comes out at −1.53 eV, so neither is given as a value.", "Within 1.5 eV of the Fermi level the density of states, per eV and atom and averaged over about 0.1 eV, is highest (1.78) at −0.85 eV. It stays above half of that from −1.13 to −0.23 eV. Within 1.5 eV of the Fermi level it is lowest (0.43) at +0.30 eV."]}, "run_times": {"this_property": ["Our DFT code, r²SCAN single point with density of states (5 atoms, 7×7×7 k-mesh, 13×13×13 k-mesh for the density of states): 7 s on 4 vCPUs (AMD EPYC)."]}}